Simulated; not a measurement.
{"formula": "ZrTi2Ir2In3", "space_group": "Amm2", "property": "Bader charges", "method": {"name": "r²SCAN, with Bader's analysis of the density", "program": "our DFT code", "known_error": "In our tests on over 100 crystals, our DFT code's and VASP's mean charges of an element differed by 0.01 e in the median, and by about 0.3 e at most, in perchlorates, where our DFT code's match a calculation with all the electrons."}, "notes": ["A Bader charge is not an oxidation state: in a salt it's usually smaller, and in an alloy it also counts how the atoms share the space.", "Our own script averages the atoms' charges, and gives any maximum of the density on a bond between two like atoms of a non-metal or metalloid to those atoms.", "Electrons between the atoms, as in an electride, count as an atom's unless the density has a maximum there.", "The values leave out spin–orbit coupling."], "values": {"mean_charges_e": {"Zr": 1.54, "Ti": 1.43, "Ir": -1.83, "In": -0.25}, "mean_basin_volumes_Å3": {"Zr": 13.7, "Ti": 10.6, "Ir": 23.6, "In": 21.9}}, "structure": {"cell": {"a": 3.103, "b": 12.882, "c": 7.406}, "sites": [["Zr", "2a", 0, 0, 0], ["Ti", "4d", 0, 0.2097, 0.3698], ["Ir", "4e", 0.5, 0.1717, 0.0834], ["In", "2b", 0.5, 0, 0.3521], ["In", "4e", 0.5, 0.1191, 0.6954]], "relaxed_in": "r²SCAN", "starting_structure": "a calculated one from the Open Quantum Materials Database"}, "ground_state": {"method": "r²SCAN", "program": "our DFT code", "energy_above_hull_meV_per_atom": 24, "magnetic_order": "none"}, "run_times": {"this_property": ["Our DFT code, r²SCAN single point with Bader charges (8 atoms, 600 k-points): 43 s on 4 vCPUs (AMD EPYC)."]}}